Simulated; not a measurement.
{"formula": "Fe6Rh5Pt", "space_group": "P2/m", "property": "magnetocrystalline anisotropy and orbital moments", "method": {"name": "r²SCAN with spin–orbit coupling, in the projected form, by second variation, summed by tetrahedra, without the spins' canting", "program": "dft", "known_error": "On 20 ferromagnetic metals in our tests, given their measured structures and orders, it had the measured easy direction for 16 and the anisotropy constant within a factor of two for 10, but another order can reverse its sign. r²SCAN has no unique form for spins that can tilt. On 60 random magnets with small cells, in the DFT code but with smearing, older PAW data and coarser k-meshes, the spin–orbit part in its multicollinear form, which we trust less, differed from the projected form's by a median of 21%, and had the other sign for 6."}, "notes": ["These values belong to the calculated collinear order, which may well not be the real one, and another order would have others.", "The anisotropy is for 0 K, and includes the dipolar energy. We haven't tested the orbital moments against measurements.", "An element's sites are numbered as they come in the structure.", "The remaining notes are on the crystal's structure and ground state.", "r²SCAN puts the magnetic metals Cr, Fe and Co too low in energy beside many of their compounds, so one that has been made can seem unstable, most of all where that element is among its competing phases.", "The magnetic orders were compared without spin–orbit coupling, which is strong on Rh, and can change which is lowest.", "r²SCAN can give a metal moments that are too large, or that the real one lacks, and can choose the wrong order."], "caution": "Some of these results are doubtful; see the notes after them.", "structure": {"cell": {"a": 4.306, "b": 5.869, "c": 6.648, "beta": 104.88}, "sites": [["Fe", "2i", 0, 0.248, 0], ["Fe", "4o", 0.3175, 0.2487, 0.6658], ["Rh", "1d", 0.5, 0, 0], ["Rh", "2m", 0.181, 0, 0.3354], ["Rh", "2n", 0.1854, 0.5, 0.3363], ["Pt", "1e", 0.5, 0.5, 0]], "relaxed_in": "r²SCAN", "starting_structure": "a calculated one from the Alexandria database"}, "values": {"anisotropy_constant_MJ_per_m3": 0.027, "anisotropy_energy_meV_per_magnetic_atom": 0.0045, "hard_axis": "[1 0 0.41]", "direction_is_clear_of_the_k_point_error": false, "spin_magnetisation_T": 1.83, "orbital_moments_μB": {"spins along b": {"Fe1": 0.066, "Fe2": 0.067, "Rh1": 0.063, "Rh2": 0.066, "Rh3": 0.062, "Pt": 0.116}, "spins along [−0.71 0 1]": {"Fe1": 0.066, "Fe2": 0.068, "Rh1": 0.059, "Rh2": 0.068, "Rh3": 0.064, "Pt": 0.117}}}, "ground_state": {"method": "r²SCAN", "program": "dft", "energy_above_hull_meV_per_atom": 31, "magnetic_order": "ferromagnetic"}, "notes_on_the_results": {"notes": ["Spin–orbit coupling is added to the collinear state by second variation. In r²SCAN the spin moments within atomic spheres are Fe1 3.36, Fe2 3.41, Rh1 1.06, Rh2 1.10, Rh3 1.06, Pt 0.49 μB. The magnetic atoms are taken to be those of Fe1 and Fe2.", "The easiest direction comes out as b. Spins along [−0.71 0 1] cost 0.0045 meV per magnetic atom more, and along [1 0 0.41], the hardest, 0.3142. The barrier between the first two is K = 0.027 MJ/m³, to within about 0.039 from the k-points and how they are summed. K is too near its error, so which direction is easier isn't settled.", "In meV per magnetic atom, the energy along [−0.71 0 1] less that along b is made of −0.0015 from spin–orbit coupling in second variation with smearing, +0.0064 from removing the smearing and −0.0004 from the dipolar fields between the atoms (without a sample's shape). Half the change in each element's spin–orbit energy is Fe −0.0190, Rh +0.0250, Pt −0.0083. That splits what two elements cause together equally between them, and would add up to the first part if second order were exact. The shares leave out what removing the smearing adds, so they are at best a rough guide to which element causes the anisotropy.", "Orbital moments are means over a site's atoms, projected on orthogonalised (Löwdin) atomic orbitals, in second variation, and positive where parallel to the atom's spin.", "The anisotropy field 2|K|/M would be 0.0366 T and the hardness 0.10, but no field, magnetic hardness or energy product is given as a value, since K's sign isn't settled.", "The elements' parts nearly cancel, so second variation may be far off a self-consistent result.", "The dipolar part is summed over the spin density of the run without spin–orbit coupling. It leaves out each atom's field on itself, taking an atom to be all the points that lie nearest to it.", "In its projected form, r²SCAN sees the spin density only along the direction that is being tested, so a tilt of the spins away from that direction has no exchange field. Symmetry lets the spins cant when they lie along some of these directions. The projected form leaves out the energy of that canting, which can exceed the whole anisotropy, and reverse its sign.", "The finest k-mesh has 7,776 points. The directions' energies are summed on it by tetrahedra, which have no smearing but converge more slowly with the k-mesh. The density, the spin and orbital moments and the elements' shares have a Gaussian smearing of 0.1 eV. The PAW data and the cutoff, of 627 eV, are the defaults of the DFT code."]}, "run_times": {"this_property": ["r²SCAN single point (12 atoms, 288 k-points, spin-polarised): 50 s on 8 vCPUs (Intel Xeon).", "NumPy and SciPy, dipolar sum over the spin density: 6 s on 8 vCPUs (Intel Xeon).", "r²SCAN single point with force-theorem magnetic anisotropy, continued from the converged state, 2 runs (12 atoms, 288 k-points, spin-polarised): 9.6 min (2,304-point k-mesh for the non-self-consistent bands) and 31 min (7,776-point k-mesh for the non-self-consistent bands) on 8 vCPUs (Intel Xeon).", "Together these used 5.6 vCPU-hours."]}}